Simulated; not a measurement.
{"formula": "Y8CoCu2", "space_group": "C2/m", "property": "magnetic ground state among collinear orders", "method": {"name": "r²SCAN", "program": "dft", "known_error": "On metals of V to Ni other than oxides and halides in our tests, it told rightly whether a magnet has a net moment or is an antiferromagnet in 82 of 96, made strong magnets' net moments 14% too large on average, and gave moments to 13 of 22 that have no magnetic order. Its competing phases and elements may have used any of our builds. Put on one zero, their energies agreed within 0.13 meV per atom in nine of ten, but about one magnetic run in fifty ended in another state."}, "notes": ["The moments are spins alone, and a site's is that within a sphere whose radius is about 0.4 of its atom's shortest bond.", "A label such as Y1 counts that element's sites, in the structure's order.", "The polarisation is averaged over about 0.1 eV.", "Moments that are too large can reverse the polarisation's sign, as they do in iron.", "r²SCAN puts the magnetic metals Cr, Fe and Co too low in energy beside many of their compounds, so one that has been made can seem unstable, most of all where that element is among its competing phases.", "In our tests r²SCAN made most magnetic metals' net moments too large, a few by over half. A weak moment can be several times too large, and even a large one may not be real."], "caution": "Some of these results are doubtful; see the notes after them.", "structure": {"cell": {"a": 17.409, "b": 5.124, "c": 6.684, "beta": 107.33}, "sites": [["Y", "4i", 0.0903, 0, 0.4426], ["Y", "4i", 0.1681, 0, 0.9771], ["Y", "4i", 0.3021, 0, 0.6747], ["Y", "4i", 0.4664, 0, 0.205], ["Co", "2a", 0, 0, 0], ["Cu", "4i", 0.3159, 0, 0.2771]], "relaxed_in": "r²SCAN", "starting_structure": "a calculated one from the Alexandria database"}, "values": {"magnetic_order": "ferromagnetic", "kind_of_order_is_decided_in_this_method": true, "net_moment_μB_per_formula_unit": 0.93, "magnetisation_T": 0.038, "site_moments_μB": {"Y1": 0.05, "Y2": -0.08, "Co": 1.53}, "spin_polarisation_at_fermi_level_percent": 29, "list_of_orders": [{"order": "parallel spins", "energy_meV_per_magnetic_atom": 0}, {"order": "spins opposed in all of the Co–Co pairs at 5.12 Å, none at 6.68 Å and half at 9.07 Å", "energy_meV_per_magnetic_atom": 13.3}, {"order": "spins opposed in none of the Co–Co pairs at 5.12 Å, none at 6.68 Å and all at 9.07 Å", "energy_meV_per_magnetic_atom": 16.3}, {"order": "spins opposed in half of the Co–Co pairs at 5.12 Å, none at 6.68 Å and 1/4 at 9.07 Å", "energy_meV_per_magnetic_atom": 17.4}]}, "ground_state": {"method": "r²SCAN", "program": "dft", "energy_above_hull_meV_per_atom": 31}, "notes_on_the_results": {"notes": ["By their coarse meshes of k-points, the list's energies can be several meV off.", "This is the lowest state found from eight collinear starts. The list's distances and energies, per Co, are from rougher runs with fewer k-points, on the structure relaxed from parallel spins. With the two compared states relaxed and with the full k-points, the best other state lies 6.3 meV per Co higher. The list leaves out further states, from +21 up."]}}